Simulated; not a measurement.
{"guest": "N", "face": "C54-TiSi₂(111)", "about": "N in place of Ti, from the face inwards. That bears on whether it gathers at the face of a growing film of TiSi2, or is buried in it. The face was cut from the crystal with a = 4.81, b = 8.27, c = 8.54 Å, with Si outermost.", "method": "Plane-wave PAW DFT in VASP 6.6.1, with its usual datasets at 450 eV. rev-vdW-DF2 made the structures, from the proposals of the learned potential PET-MAD. RPBE, BEEF-vdW and r²SCAN+rVV10 are single points on those, with all lengths scaled to each one's own lattice. The face is an ideal one, in a small cell with no other defect, and energies are electronic unless they say otherwise. The slab is Ti18Si36, 10.6 Å thick with its lowest 15 atoms held, in a cell of 0.68 nm² by 24.4 Å. Its k-mesh is 3×2 shifted for structures and 5×4 shifted for energies, which are extrapolated from a Gaussian smearing of 0.2 eV, and have a dipole correction. The slab's runs have no spin, and each state was tested for a magnet from one start in rev-vdW-DF2. As the clean slab relaxed, an atom moved by 1.07 Å from the ideal cut. Against rev-vdW-DF2's, lengths are +0.7% in RPBE, -0.1% in BEEF-vdW, -0.4% in r²SCAN+rVV10. The guest is counted from NH3 less 3/2 H2, in the gas, and the atom that it replaces from solid Ti, which needn't be in equilibrium with this compound.", "search": "One Ti atom was replaced in each of 3 of its planes. At each site, PET-MAD relaxed 32 starts up to 1.5 Å off the site, and DFT the lowest one or two that stayed within 2.4 Å of it and left the other atoms on theirs. Any structure in which whole planes of the film had slid was set aside, even if lower, since these values are for the unfaulted film. The guest may be lower between the atoms, on top of the face, or where a neighbour has filled the site, none of which is sought here, and nor is any barrier.", "known_errors": ["Our check against measurements, mostly quoted ones, had only lone atoms in pure metals, with no halogen and only two on a lattice site. It added the interstitials' zero-point energies. For the deepest H's energy against the enthalpy of solution in the bulk, in 14 cases (H), rev-vdW-DF2 was off by a mean 0.11 eV (24% of their mean size), and by 21% in the changes between them, which met our mark. The first figure is 42% in RPBE, 52% in BEEF-vdW and 23% in r²SCAN+rVV10. For the face's state against the deepest, beside the enthalpy of segregation, in 15 cases (C, S, Si and H), rev-vdW-DF2 was off by a mean 0.29 eV (23% of their mean size), and by 56% in the changes between them, which missed our mark. The first figure is 25% in RPBE, 25% in BEEF-vdW and 30% in r²SCAN+rVV10. Those on a lattice site were off by 0.70 eV (50%) and 0.75 eV (79%), against measurements that we had marked beforehand as weak.", "In random samples, the differences between a case's states and tops moved by a mean 0.01 eV (1% of their mean size) and at most 0.10 eV, in 174 cases, with two more k-points each way in rev-vdW-DF2. Lone atoms' formation energies then moved by a mean 0.01 eV (1% of their mean size) and at most 0.14 eV, in 171 cases. The Bader charges' grid wasn't tested.", "Our DFT code, a second code with its own datasets, differed on the energies between states and tops by a mean 0.02 eV (1% of their mean size) and at most 0.14 eV, in 122 cases, and in r²SCAN+rVV10 by a mean 0.02 eV (1% of their mean size) and at most 0.15 eV, in 122 cases. It didn't repeat the formation energies.", "On lattice sites, a larger slab moved those differences in rev-vdW-DF2 by a mean 0.11 eV (13% of their mean size) and at most 0.53 eV, in 18 cases, and the formation energies by a mean 0.09 eV (5% of their mean size) and at most 0.59 eV, in 20 cases.", "Between the atoms, a larger slab moved those differences in rev-vdW-DF2 by a mean 0.08 eV (4% of their mean size) and at most 0.37 eV, in 9 cases, and the formation energies by a mean 0.05 eV (4% of their mean size) and at most 0.20 eV, in 9 cases.", "With three times the starts, on the same potential, 1 of 119 states and 1 of 15 tops were new or over 0.05 eV lower."], "sites": [{"site_under_the_outermost_atoms_Å": 1.0, "the_guest_lies": "beside or over the vacancy, rather than in it", "formation_energy_eV": {"rev-vdW-DF2": 2.14, "RPBE": 2.53, "BEEF-vdW": 2.28, "r²SCAN+rVV10": 2.43, "range": "0.39 eV, 17% of their mean size", "signs": "agree"}, "energy_over_that_at_4.7_Å_eV": {"rev-vdW-DF2": -2.11, "RPBE": -2.11, "BEEF-vdW": -2.28, "r²SCAN+rVV10": -2.15, "range": "0.17 eV, 8% of their mean size", "signs": "agree"}, "in_rev-vdW-DF2": {"move_off_the_site_Å": 2.16, "height_over_the_clean_face's_outermost_atoms_Å": -0.04, "nearest_neighbours_Å": {"Si": [1.72, 1.73], "Ti": [2.05]}, "bader_charge_e": -1.97, "largest_move_of_a_film_atom_Å": 0.44, "it_and_its_neighbours_Å": "N 0.00 0.00 -0.04; Si -1.60 0.23 -0.64; Si 1.63 0.55 0.13; Ti 0.52 -1.13 -1.67"}}, {"site_under_the_outermost_atoms_Å": 1.8, "the_guest_lies": "beside or over the vacancy, rather than in it", "formation_energy_eV": {"rev-vdW-DF2": 4.22, "RPBE": 4.64, "BEEF-vdW": 4.45, "r²SCAN+rVV10": 4.58, "range": "0.42 eV, 9% of their mean size", "signs": "agree"}, "energy_over_that_at_4.7_Å_eV": {"rev-vdW-DF2": -0.03, "RPBE": 0.0, "BEEF-vdW": -0.11, "r²SCAN+rVV10": 0.0, "range": "0.11 eV, of values near zero", "signs": "too near zero to tell"}, "in_rev-vdW-DF2": {"move_off_the_site_Å": 1.46, "height_over_the_clean_face's_outermost_atoms_Å": -2.58, "nearest_neighbours_Å": {"Si": [1.82, 1.82, 1.95]}, "bader_charge_e": -2.09, "largest_move_of_a_film_atom_Å": 0.34, "it_and_its_neighbours_Å": "N 0.00 0.00 -2.58; Si 1.24 -1.16 -3.22; Si 0.25 1.78 -2.26; Si -0.35 0.63 -4.39"}}, {"site_under_the_outermost_atoms_Å": 4.7, "the_guest_lies": "beside or over the vacancy, rather than in it", "formation_energy_eV": {"rev-vdW-DF2": 4.25, "RPBE": 4.64, "BEEF-vdW": 4.57, "r²SCAN+rVV10": 4.58, "range": "0.39 eV, 9% of their mean size", "signs": "agree"}, "in_rev-vdW-DF2": {"move_off_the_site_Å": 1.81, "height_over_the_clean_face's_outermost_atoms_Å": -3.29, "nearest_neighbours_Å": {"Si": [1.83, 1.84, 1.89], "Ti": [2.08]}, "bader_charge_e": -2.11, "largest_move_of_a_film_atom_Å": 0.49, "it_and_its_neighbours_Å": "N 0.00 0.00 -3.29; Si -1.72 -0.26 -2.70; Si 0.64 -1.72 -3.36; Si 0.86 1.21 -4.46; Ti 0.63 0.49 -1.37"}}], "doubts": ["Some of these results are doubtful; see the notes after them."], "notes_on_the_results": {"doubts": ["The state at 1.8 Å isn't the lowest that was found. A structure with the guest over 2.4 Å from the site lies 1.57 eV lower, in rev-vdW-DF2 on the structures' mesh, and such structures weren't sought for themselves."]}, "run_times": ["rev-vdW-DF2 single points on a crystal at several volumes in VASP, 2 runs (2 to 6 atoms): 539 to 784 s each on 16 vCPUs (AMD EPYC).", "RPBE single points on a crystal at several volumes in VASP, 2 runs (2 to 6 atoms): 63 to 281 s each on 16 vCPUs (AMD EPYC).", "BEEF-vdW single points on a crystal at several volumes in VASP, 2 runs (2 to 6 atoms): 542 to 917 s each on 16 vCPUs (AMD EPYC).", "r²SCAN+rVV10 single points on a crystal at several volumes in VASP, 2 runs (2 to 6 atoms): 160 to 1,004 s each on 16 vCPUs (AMD EPYC).", "a search with the learned potential PET-MAD, 4 runs (54 atoms): 56 to 64 s each on 16 vCPUs (AMD EPYC).", "rev-vdW-DF2 relaxation of a slab in VASP, with the learned potential PET-MAD choosing the steps, 9 runs (54 atoms): 437 to 951 s each on 16 vCPUs (AMD EPYC).", "rev-vdW-DF2 single point on a slab in VASP, with Bader's charges by critic2, 4 runs (54 atoms): 620 to 831 s each on 16 vCPUs (AMD EPYC, Intel Xeon).", "RPBE, BEEF-vdW and r²SCAN+rVV10 single points on a slab in VASP, 4 runs (54 atoms): 1,650 to 3,430 s each on 16 vCPUs (AMD EPYC, Intel Xeon).", "rev-vdW-DF2 test for spin in VASP, 4 runs (54 atoms): 511 to 1,102 s each on 16 vCPUs (AMD EPYC).", "rev-vdW-DF2 relaxation of a molecule, and its single points in four functionals, in VASP, 2 runs (2 to 4 atoms): 132 to 197 s each on 16 vCPUs (AMD EPYC, Intel Xeon)."]}